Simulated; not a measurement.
{"reaction": "[GaMe2F]2 → 2 GaMe2F", "what": "Splitting the dimer of fluorodimethylgallium, in the gas", "ligands": {"Me": "methyl"}, "about": "Each species is calculated as one uncharged molecule in vacuum, in its lowest form found, whatever its form in a real solid, liquid or vapour. Molecules are chosen to fill series, and some have never been made.", "series": ["Splitting the dimer of MMe2F, in the gas", "Splitting the dimer of GaFZ2, in the gas", "Splitting the dimer of GaMe2Z, in the gas"], "method": {"program": "The DFT code, in Gaussian basis sets, with all electrons and scalar relativity (X2C).", "structures": "Shapes, conformers and spins were searched with the learned potential OrbMol-v2. The lowest few of each spin were then relaxed in PBE0-D3(BJ), which also gave the harmonic vibrations. That used x2c-TZVPPall on C and H, and the energies' basis on other atoms.", "energies": "Single points on those structures, each with a search for lower electronic states, in x2c-TZVPPall (quadruple zeta from K on) with added diffuse functions, and with no counterpoise correction. Open shells are unrestricted, and so is a singlet where that lowers it. Each species has the spin that is lowest in ωB97M-V, which is the main method. ωB97M(2) is a double hybrid.", "CCSD(T)": "On restricted Hartree–Fock orbitals, in x2c-TZVPPall, plus MP2's change on going to x2c-QZVPPall with added diffuse functions. Hf to Hg instead have cc-pwCVTZ-PP and cc-pwCVQZ-PP, with core potentials. The valence is correlated, with any shells just under it, and the rest is frozen. It isn't extrapolated to a complete basis.", "thermal_terms": "An ideal gas at 1 bar, of rigid rotors with PBE0-D3(BJ)'s unscaled harmonic vibrations. The entropy of modes under about 100 cm⁻¹ is damped by Grimme's formula. Only one conformer counts, so entropies and free energies of floppy molecules are rough. All the methods share these terms, and the spin–orbit shift.", "charges_and_bond_orders": "Intrinsic charges and spin populations come from the DFT code's own form of intrinsic atomic orbitals, and bond orders are Wiberg–Mayer indices in similar orbitals.", "spin_orbit_coupling": "Only degenerate radicals' first-order lowering is counted, from their PBE0 orbitals, or for a free atom from the DFT code's built-in PBE atom."}, "check_against_measurements": "On 20 measured enthalpies of splitting dimers (halides of Li, Na, K, Al, Ga, In, Sn and Fe, and Al2Me6), ωB97M-V is off by a mean of 5 kJ/mol (3.1%), and passes the marks that were set beforehand. Its changes between like molecules are 14% off, and 28 of the 28 clear ones have the right sign. The other methods' mean errors are PBE0-D3(BJ) 3.7%, r²SCAN-D4 3.7%, ωB97M(2) 2.9%, CCSD(T) 1.5% on 12. CCSD(T)'s leaves out 2 cases with a free Cu atom or opposed spins, withheld by a rule made after this check showed that such values can be far off.", "check_of_the_search": "Of 139 random reactions that were searched again, with 2.5 times the effort and other random starts, 0 of 263 species and 2 of 32 saddles came out over 4 kJ/mol lower. The largest fall in a barrier was 41 kJ/mol (13%). The reaction enthalpies moved by a mean of 0.1 kJ/mol (0.04%). That leaves out 1 whose repeat hadn't ended.", "products_less_reactants": {"enthalpy_at_298_K_kJ_per_mol": {"ωB97M-V": 161.0, "PBE0-D3(BJ)": 152.1, "r²SCAN-D4": 164.3, "ωB97M(2)": 159.9, "CCSD(T)": 163.9}, "agreement": "The 5 values agree on its sign. They span 12 kJ/mol, or 8% of ωB97M-V's.", "its_parts_kJ_per_mol": {"ωB97M-V electronic energy": 166.4, "spin–orbit shift": 0.0, "PBE0-D3(BJ) zero-point energy": -5.7, "heating to 298 K": 0.3}, "PBE0-D3(BJ)_entropy_at_298_K_J_per_mol_K": 193, "ωB97M-V_Gibbs_energy_at_1_bar_kJ_per_mol": {"298 K": 103, "500 K": 63, "700 K": 24}, "D3(BJ)_dispersion's_part_of_PBE0's_value_kJ_per_mol": 12.9}, "ceilings_on_the_rate": {"method": "A rough ceiling, as no path was searched: the equilibrium constant, times the rate at which the two products would rejoin if every collision of hard spheres 5 Å across did so, and at most kT/h. A barrier to rejoining, a change of spin or the need to line up makes the real rate lower, perhaps by powers of ten. It's the forward rate alone, in the high-pressure limit, so a small molecule at a reactor's pressure can be far slower, and a surface far faster. The rates aren't checked against measurements, and an error of 10 kJ/mol changes one 8-fold at 300 °C. The methods share their entropies, whose error can be tenfold too, and isn't in the spread.", "200 °C": {"log10_of_the_rate_per_s": {"ωB97M-V": 1.8, "PBE0-D3(BJ)": 2.8, "r²SCAN-D4": 1.5, "ωB97M(2)": 2.0, "CCSD(T)": 1.5}, "spread_across_methods_in_powers_of_ten": 1.3, "in_ωB97M-V": {"set_by": "the products' parting", "ΔH_kJ_per_mol": 158, "log10_of_the_prefactor_of_exp(−ΔH/RT)_per_s": 19.3}}, "300 °C": {"log10_of_the_rate_per_s": {"ωB97M-V": 4.9, "PBE0-D3(BJ)": 5.7, "r²SCAN-D4": 4.6, "ωB97M(2)": 5.0, "CCSD(T)": 4.7}, "spread_across_methods_in_powers_of_ten": 1.1, "in_ωB97M-V": {"set_by": "the products' parting", "ΔH_kJ_per_mol": 157, "log10_of_the_prefactor_of_exp(−ΔH/RT)_per_s": 19.2}}, "400 °C": {"log10_of_the_rate_per_s": {"ωB97M-V": 7.1, "PBE0-D3(BJ)": 7.8, "r²SCAN-D4": 6.8, "ωB97M(2)": 7.1, "CCSD(T)": 6.8}, "spread_across_methods_in_powers_of_ten": 0.9, "in_ωB97M-V": {"set_by": "the products' parting", "ΔH_kJ_per_mol": 155, "log10_of_the_prefactor_of_exp(−ΔH/RT)_per_s": 19.1}}}, "species": [{"species": "[GaMe2F]2", "name": "fluorodimethylgallium dimer", "formula": "C4H12F2Ga2", "spin": "singlet", "starts_relaxed": {"by the learned potential": 48, "by DFT, until clearly higher": 1}, "in_PBE0-D3(BJ)": {"bonds_to_the_centre": [{"ligand": "Me", "count": 4, "distances_Å": {"Ga–C": 1.94}, "bond_order": 0.88, "relaxed_force_constant_N_per_m": 248, "ligand's_intrinsic_charge_e": -0.29}, {"ligand": "F", "count": 2, "binds": "bridging", "distances_Å": {"Ga–F": [1.954, 1.955]}, "sum_of_those_bonds'_orders": 0.76, "ligand's_intrinsic_charge_e": -0.53}], "angles_degrees": {"C–Ga–C": [137], "C–Ga–F": [106], "F–Ga–F": [80]}, "distance_between_the_centres_Å": 2.999, "bond_order_between_the_centres": 0.03, "centre's_charge_e": {"intrinsic": 1.1, "Bader": 1.57}, "dipole_moment_D": 0.0, "highest_filled_level_eV": -7.76, "orbital_gap_eV": 7.36, "zero_point_energy_kJ_per_mol": 391.2, "entropy_at_298_K_J_per_mol_K": 503, "strongest_harmonic_infrared_bands_[cm⁻¹,km/mol]": [[381, 62], [426, 291], [627, 65], [718, 57], [770, 193]], "atoms_Å": "Ga 0.000 0.000 0.000; C 1.083 0.523 1.523; H 0.505 0.462 2.446; H 1.432 1.548 1.400; H 1.951 -0.130 1.623; C -0.970 -1.582 -0.566; H -1.453 -1.397 -1.526; H -0.294 -2.432 -0.675; H -1.737 -1.850 0.162; F 0.909 0.689 -1.587; Ga -0.235 2.218 -2.004; C -1.318 1.693 -3.526; H -0.735 1.736 -4.447; H -1.680 0.673 -3.393; H -2.178 2.354 -3.639; C 0.732 3.802 -1.437; H 1.238 3.611 -0.491; H 0.050 4.643 -1.303; H 1.480 4.087 -2.179; F -1.144 1.528 -0.418"}}, {"species": "GaMe2F", "name": "fluorodimethylgallium", "formula": "C2H6FGa", "spin": "singlet", "starts_relaxed": {"by the learned potential": 16, "by DFT, until clearly higher": 1}, "in_PBE0-D3(BJ)": {"bonds_to_the_centre": [{"ligand": "Me", "count": 2, "distances_Å": {"Ga–C": 1.941}, "bond_order": 0.88, "relaxed_force_constant_N_per_m": 244, "ligand's_intrinsic_charge_e": -0.29}, {"ligand": "F", "count": 1, "distances_Å": {"Ga–F": 1.77}, "bond_order": 0.67, "relaxed_force_constant_N_per_m": 357, "ligand's_intrinsic_charge_e": -0.59}], "angles_degrees": {"C–Ga–C": [136], "C–Ga–F": [112]}, "centre's_charge_e": {"intrinsic": 1.16, "Bader": 1.51}, "dipole_moment_D": 2.9, "highest_filled_level_eV": -8.04, "orbital_gap_eV": 7.39, "zero_point_energy_kJ_per_mol": 192.8, "entropy_at_298_K_J_per_mol_K": 348, "strongest_harmonic_infrared_bands_[cm⁻¹,km/mol]": [[184, 20], [622, 50], [641, 99], [751, 44], [784, 50]], "atoms_Å": "Ga 0.000 0.000 0.000; C 0.562 -1.839 0.264; H 1.650 -1.896 0.188; H 0.254 -2.236 1.230; H 0.146 -2.464 -0.529; C -0.900 1.354 1.059; H -0.329 2.283 1.028; H -1.034 1.049 2.097; H -1.881 1.556 0.623; F 0.406 0.589 -1.619"}}], "notes_on_the_results": {"remarks": ["The dimer is bridged by 2 F."]}, "run_times": ["search over shapes, conformers and spins, with the learned potential OrbMol-v2, 2 runs (10 to 20 atoms): 18 to 132 s each on 4 vCPUs (AMD EPYC).", "PBE0-D3(BJ) relaxations and vibrations, in the DFT code (20 atoms): 316 s on 8 vCPUs (AMD EPYC).", "single points in four functionals, with PBE0's charges and bond orders, in the DFT code (20 atoms): 115 s on 8 vCPUs (AMD EPYC).", "PBE0-D3(BJ) relaxations and vibrations, in the DFT code (10 atoms): 39 s on 4 vCPUs (AMD EPYC).", "single points in four functionals, with PBE0's charges and bond orders, in the DFT code (10 atoms): 46 s on 4 vCPUs (AMD EPYC).", "CCSD(T) in a triple-zeta basis, and MP2 in a quadruple-zeta one, in the DFT code (20 atoms): 413 s on 32 vCPUs (AMD EPYC).", "CCSD(T) in a triple-zeta basis, and MP2 in a quadruple-zeta one, in the DFT code (10 atoms): 33 s on 8 vCPUs (AMD EPYC)."]}